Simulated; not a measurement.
{"film": "amorphous In–W oxide (In:W = 5:1)", "defect": "a proton", "series": "Protons in whole cells of amorphous oxides, from film to film", "method": "Plane-wave PAW DFT in our DFT code, at the one k-point (¼, ¼, ¼) and at the film's own fixed lattice. r²SCAN found the structures, with the middle of a smooth cutoff at 330 eV in the searches and then at 540 eV. HSE06, DD-PBE0 and HISS are single points at those structures, at 510 eV. DD-PBE0 has 1/ε∞ = 0.258 of exact exchange, by the film's calculated ε∞, and HISS is a double range-separated hybrid. An even number of electrons was relaxed without spin, and then tested for a lower magnetic state in r²SCAN, but in the hybrids' single points only where W has about a fifth or more of r²SCAN's highest filled level. \"HSE06, relaxed\" has each structure converged again in HSE06. The search alone was at the k-point (½, ½, ½). A site is named by the metals about its O in the perfect film. The proton was relaxed from three starts on every O, and from more on the lower ones, with no anneal of the film. The hydride was relaxed in holes throughout the cell, and again about the lowest. No search was made for single electrons on one or two W ions, which r²SCAN may not hold. A minimum or a hop wasn't kept if its atoms that move over 0.5 Å are 20 or more, and form a chain across the cell, and so join their own images. A glass can relax for good when it's disturbed. So at low or limiting minima the defect was undone and the film relaxed, and any gain of over 0.05 eV was added back there, and at each minimum that is nearer to that film than to the first. That test can miss a gain, so a low site may still owe some of its depth to one. It can also find a gain that a form hadn't taken, which puts that form too high. At −1, H was also searched throughout the cell as a hydroxyl beside two electrons that metals trap, mostly by drawing two metals together as the O between them made way, or by making room for a lone pair on any Sn, Sb or Ge. That search was at (¼, ¼, ¼), and passed over any form whose undoing left the glass itself lower. Each such form has its own correction for images. It had no hops, so how fast it arises is unknown. Hops between those minima were then tried in rounds, the likeliest to carry the flow first, by nudged elastic bands or from guessed saddles, and each saddle was converged and relaxed down both sides. It gets the lesser of their gains, and lies no lower than either. A converged elastic band also joins its own ends, at its top, and a low one that failed to was run longer, with twice the images. A band can step over a narrow saddle or a gain, or pass through a minimum or a hop that spans the cell, and so may join its ends too low. The search paired only minima whose O lie within 3.5 Å in the perfect film, and tried at most two hops between two O. But the film can shift two O together, so a last stage also allowed pairs whose O lie further apart, and any hop that was guessed to be low. It tried those that were likely to lower the way across, in up to six rounds. The long-range barrier is the top of the lowest way that was found from a site to its own periodic image, over the cell's lowest site, without the zero-point energy. The diffusivity D is that of one defect in equilibrium on the whole periodic network, as the mean of three axes. The search aims at the lowest way in any direction, so D is often that of one channel, which repeats from cell to cell. Rates are from harmonic transition-state theory with quantum modes and no thermal expansion, times Skodje and Truhlar's tunnelling factor for a parabolic barrier. A prefactor is one saddle's rate divided by exp(−barrier/kT), so it includes the zero-point energy, which the barrier leaves out. Every method's rate has r²SCAN's prefactor, in which any other mode within 15 cm⁻¹ of zero counts as 15. The modes are the whole cell's, at the search's settings. A site's share of the time includes its vibrations' free energy, and a rate from the lowest site counts only for that site's share. Only the sites and saddles that matter most were converged at 540 eV, and have their own hybrids and modes. The rest keep the search's energies, moved as those moved on average, though a hybrid can reorder them by a few tenths of an eV. A step's free energy is never taken as lower than that of either end. Where unconverged minima more than halved D in that way, the weightiest were converged too. A missed hop would make D too low, and a missed deeper site too high. A real film also has rarer and deeper sites than one cell, and other defects that trap, so fewer defects should move more slowly there. A formation energy has the Fermi level at the same method's conduction edge, with the atoms at rest, counts O from ½O₂ and H from ½H₂, and has Kumagai and Oba's correction for a charge's images, as the mean over the cell's converged structures at that charge. The level is the Fermi level at which the lowest forms that were found at the two charges tie, wherever they lie in the cell. It's counted from that edge, so one in the gap is negative. D at the edge is for the Fermi level at the conduction edge, if the proton freely becomes the cell's lowest hydride or, where that was searched, its lowest hydroxyl beside two trapped electrons, which are assumed not to move. It counts H's own three modes in each. A hydride can in fact hop, which may raise it by several decades where the (+1/−1) level is in the gap, while a lower form at −1 would lower it. A metal counts as bonded to O and to H within 2.65 and 2.45 Å for In and 2.55 and 2.25 Å for W. A bond to O is broken or made if it passes that by 0.15 Å on both sides.", "film's_making": "The film is modelled by 6 cubic and periodic cells of 165 atoms, with no surface and no hydrogen of their own. They're fully oxidised (In at +3, W at +6), so no cation dopes them, and they have no carriers. A learned potential cooled each from a melt, at 30 K/ps from 1,900 to 700 K, at no pressure. Its cations began mixed at random, and cells so small can't show whether they would separate. r²SCAN relaxed the cells to zero pressure, though a cube keeps a shear stress, mostly of 1 to 2 GPa, and aged them: it put a vacancy (neutral, and +2) or a proton at each O, or a hydride beside each metal atom, relaxed, undid that and relaxed again, and kept forms that were over 0.04 eV lower with no O–O or metal–metal bond. A wider search can still find lower ones. A sputtered or ALD film isn't made so, and its structure may differ.", "known_errors": "The following tests are of the same methods in amorphous In–Ga–Zn oxides, and not in this film. In six cells of different compositions, r²SCAN's search went on with more starts at every O and about 70% more hops, but within its limits on which minima it pairs. That moved the barrier by at most 0.04 eV (3%), and D at 300 °C by at most 0.4 of a decade. An anneal by a learned potential, of 32 ps at up to 900 K, then led to a deeper site in two, by 0.12 and 0.18 eV (9 and 15% of the barrier, and about a decade in D), or in all six, by up to 0.5, if changes that span the cell count. In 14 cells the lowest site and the two weightiest saddles were converged again in a cell eight times as large, in r²SCAN at the lower cutoff and with no new search. The heights of 27 saddles moved by 0.12 eV (root mean square; 9% of the mean barrier), and by up to 0.3, while 1 didn't converge. None of those cells was of lowered density. Some of a site's depth in a hybrid may be a gain of the film's that r²SCAN lacks. The remaining tests were of single hops in such films. At the full cutoff and with opposite finite differences, 12 hops' r²SCAN prefactors moved by 0.08 of a decade (root mean square; 20%), but the harmonic approximation itself wasn't tested. At the same structures, 31 r²SCAN barriers differed in VASP by 0.05 eV (root mean square; 6%). Against the RPA at the same structures, 36 barriers of defects with H were on average 12% lower in r²SCAN, and 7 to 8% in HSE06 and DD-PBE0, while HISS's scattered by 12%. For 24 of bare vacancies, the root mean square difference was 5% in HSE06 and DD-PBE0, 10% in r²SCAN and 14% in HISS.", "lab_check": "Nothing that this method gives for defects in this film has been checked against measurements. Against six measured amorphous oxides with Sn or Mg, HSE06's gaps were on average 31% too narrow, and HISS's and DD-PBE0's 12 and 15% off (root mean squares). What follows is of the same method in oxides of In, Ga and Zn alone. For H⁺ in crystalline In₂O₃, HSE06's diffusivity at 450 °C was 6 times the measured one, within our bar of 30 times, but its activation energy was 44% (0.21 eV) too high, which misses our bar of 25%. In amorphous InGaZnO₄, HSE06's diffusivity (a geometric mean of eight cells) was off from four measured ones by a factor of 12 (from the logarithms' root mean square), within the bar of 30, being about 12 times too low at 100 °C and 19 times too high at 400. Its activation energy was 54% (0.44 eV) over the slope through those four, which misses the bar of 25%, and the other methods' were 46 to 68% over. The search was widened after the first comparison, in which HSE06 had a factor of 14 and 61%. The four are from one study, by way of a later paper's figure, of films rich in H whose ratio we took to be 1:1:1, and don't lie on one line: deuterium's slope up to 200 °C is 0.89 eV, and H's from 300 °C is 1.29. In crystalline ZnO, where we set no bar as measured slopes disagree, HSE06's diffusivity at 300 °C was about 85 times two measured ones, which traps may lower. Models of films' anneals and transistors' drift that were built on like calculations have missed their tests against measurements.", "cell": {"name": "cell 5", "atoms": "In50 W10 O105", "side_Å": 13.17, "film's_density_g/cm³": 6.73, "defects_per_cm³": "4e+20"}, "search": "468 relaxations and 360 tried hops gave 243 minima and 283 saddles that were kept. Of those, 9 sites and 8 tops were converged at 540 eV and kept, which in r²SCAN at 300 °C have 89% of the defect's time and 85% of the resistance. The main ones are given.", "lowest_sites": [{"site": "O 76 (In3)", "hydrogen": [{"nearest_O_Å": 0.975, "next_O_Å": 1.98, "between_those_O_Å": 2.9, "nearest_O's_metals": "In at 2.14 Å (6 O), In at 2.27 Å (6 O), In at 2.30 Å (6 O)", "Bader_charge_e": 0.61}], "film's_change": {"furthest_move": "In by 0.17 Å"}, "over_the_lowest_eV": {"r²SCAN": 0.0, "HSE06": 0.03, "DD-PBE0": 0.03, "HISS": 0.04, "HSE06, relaxed": 0.04}, "share_of_the_defect's_time_in_r²SCAN": {"100 °C": "13%", "400 °C": "7%"}}, {"site": "O 155 (In3)", "hydrogen": [{"nearest_O_Å": 1.004, "next_O_Å": 1.63, "between_those_O_Å": 2.63, "nearest_O's_metals": "In at 2.20 Å (6 O), In at 2.21 Å (6 O), In at 2.34 Å (6 O)", "Bader_charge_e": 0.59}], "film's_change": {"furthest_move": "O by 0.44 Å"}, "over_the_lowest_eV": {"r²SCAN": 0.01, "HSE06": 0.0, "DD-PBE0": 0.0, "HISS": 0.0, "HSE06, relaxed": 0.0}, "share_of_the_defect's_time_in_r²SCAN": {"100 °C": "4%", "400 °C": "2%"}}, {"site": "O 72 (In4)", "hydrogen": [{"nearest_O_Å": 0.972, "next_O_Å": 2.46, "between_those_O_Å": 2.93, "nearest_O's_metals": "In at 2.20 Å (5 O), In at 2.33 Å (6 O), In at 2.48 Å (6 O)", "Bader_charge_e": 0.59}], "film's_change": {"furthest_move": "In by 0.81 Å", "move_over_0.5_Å": "1 In and 2 O", "bonds_broken": "2 In–O", "bonds_made": "1 In–O"}, "over_the_lowest_eV": {"r²SCAN": 0.04, "HSE06": 0.16, "DD-PBE0": 0.17, "HISS": 0.31, "HSE06, relaxed": 0.09}, "share_of_the_defect's_time_in_r²SCAN": {"100 °C": "55%", "400 °C": "47%"}, "notes": ["Converging it again in HSE06 moved an atom by 0.6 Å, to the same structure as another site, so the two count once in relaxed HSE06."]}], "lowest_way_across_in_r²SCAN": {"steps": 11, "sites": "O 155 (In3), O 99 (In3), O 91 (InW), O 108 (In2W), O 67 (In3), O 103 (In3), O 155 (In3)"}, "limiting_steps": [{"step": "the proton moves to another O, with its O–H bond whole at the top", "top": "a saddle", "sites": ["In3", "In3"], "H_moves_Å": 3.12, "film's_change": {"furthest_move": "O by 0.56 Å", "move_over_0.5_Å": "1 O"}, "hydrogen": [{"nearest_O_Å": 0.97, "next_O_Å": 1.84, "between_those_O_Å": 2.67, "nearest_O's_metals": "In at 2.06 Å (6 O), In at 2.29 Å (6 O), In at 2.45 Å (6 O)", "Bader_charge_e": 0.56}], "atoms_within_3.5_Å_of_the_moving_H_xyz": "H 0.00 0.00 0.00; O 0.89 0.00 -0.39; O -1.78 0.15 -0.45; In -0.54 -1.02 -1.86; In 1.42 1.68 0.68; In -1.78 -0.05 1.68; O -0.37 1.41 2.07; O 0.30 -2.57 -0.79; O -0.23 -1.40 2.41; O 0.02 3.22 -0.28; In -1.61 2.47 -1.45; O 1.01 -0.48 -3.17; In 2.68 0.34 -2.02; O 2.86 0.62 1.85; O 0.09 2.16 -2.72", "imaginary_wavenumber_cm⁻¹": 503, "over_the_lowest_site_eV": {"r²SCAN": 1.04, "HSE06": 1.09, "DD-PBE0": 1.09, "HISS": 1.14, "HSE06, relaxed": 1.06}, "prefactor_from_r²SCAN's_lowest_site_THz": {"100 °C": 46.0, "200 °C": 40.0, "300 °C": 38.0, "400 °C": 36.0}, "share_of_the_network's_resistance_in_r²SCAN": {"100 °C": "92%", "400 °C": "62%"}, "sets_the_barrier_in": ["r²SCAN", "HSE06", "DD-PBE0", "HISS", "HSE06, relaxed"]}, {"step": "the proton turns on its O", "top": "a saddle", "sites": ["In3"], "H_moves_Å": 2.27, "film's_change": {"furthest_move": "O by 0.87 Å", "move_over_0.5_Å": "1 O and 1 In", "bonds_broken": "1 In–O", "bonds_made": "1 In–O"}, "hydrogen": [{"nearest_O_Å": 0.965, "next_O_Å": 2.07, "between_those_O_Å": 2.66, "nearest_O's_metals": "In at 2.07 Å (5 O), In at 2.11 Å (6 O)", "Bader_charge_e": 0.59}], "atoms_within_3.5_Å_of_the_moving_H_xyz": "H 0.00 0.00 0.00; O -0.30 -0.62 0.68; O 0.25 1.98 0.57; In 1.47 -1.30 1.48; In -1.36 1.92 -0.76; O 0.24 1.43 -2.04; O 2.66 0.49 0.58; In -1.41 -2.38 0.32; O 1.53 -1.48 -1.98; In 1.93 2.23 -0.72; O -2.96 -1.11 -0.38; O -0.95 -2.63 -1.76; O -2.70 0.90 -2.01; O 0.40 -3.20 1.36", "imaginary_wavenumber_cm⁻¹": 406, "over_the_lowest_site_eV": {"r²SCAN": 0.83, "HSE06": 0.83, "DD-PBE0": 0.83, "HISS": 0.85, "HSE06, relaxed": 0.83}, "prefactor_from_r²SCAN's_lowest_site_THz": {"100 °C": 16.0, "200 °C": 16.0, "300 °C": 15.0, "400 °C": 15.0}, "share_of_the_network's_resistance_in_r²SCAN": {"100 °C": "0%", "400 °C": "5%"}}, {"step": "the proton turns on its O", "top": "a saddle", "sites": ["In4"], "H_moves_Å": 2.31, "film's_change": {"furthest_move": "O by 0.35 Å"}, "hydrogen": [{"nearest_O_Å": 0.974, "next_O_Å": 1.98, "between_those_O_Å": 2.73, "nearest_O's_metals": "In at 2.22 Å (5 O), In at 2.29 Å (6 O), In at 2.36 Å (6 O)", "Bader_charge_e": 0.57}], "atoms_within_3.5_Å_of_the_moving_H_xyz": "H 0.00 0.00 0.00; O -0.74 0.60 -0.23; O 1.97 0.21 -0.12; In -1.28 -1.01 1.42; O 0.03 -2.16 0.05; In 0.93 1.22 -1.68; O 0.98 -0.53 2.11; O 0.51 2.00 1.86; W 2.09 1.17 1.58; In 0.40 -2.09 -1.98; In 2.32 -1.85 0.73; In -2.88 0.99 -0.62; O 1.62 -0.52 -2.72; O -3.08 -0.85 0.35; O -1.06 -1.03 -2.97; O 0.49 3.19 -0.90; O -0.73 1.68 -2.89", "imaginary_wavenumber_cm⁻¹": 432, "over_the_lowest_site_eV": {"r²SCAN": 1.26, "HSE06": 1.25, "DD-PBE0": 1.25, "HISS": 1.24, "HSE06, relaxed": 1.25}, "prefactor_from_r²SCAN's_lowest_site_THz": {"100 °C": 70.0, "200 °C": 66.0, "300 °C": 64.0, "400 °C": 63.0}, "share_of_the_network's_resistance_in_r²SCAN": {"100 °C": "0%", "400 °C": "5%"}}], "long-range_barrier_eV": {"r²SCAN": 1.04, "HSE06": 1.09, "DD-PBE0": 1.09, "HISS": 1.14, "HSE06, relaxed": 1.06}, "its_range_across_methods": {"eV": 0.1, "percent_of_their_mean": 10}, "that_barrier_plus_the_lowest_site's_formation_energy_eV": {"r²SCAN": 0.2, "HSE06": 0.36, "DD-PBE0": 0.71, "HISS": 0.69, "HSE06, relaxed": 0.37}, "level_(+1/−1)_between_the_lowest_forms,_with_H⁻_alone_at_−1,_from_the_conduction_edge_eV": {"r²SCAN": 0.7, "HSE06": 0.57, "DD-PBE0": 0.22, "HISS": 0.27, "HSE06, relaxed": 0.54}, "that_level_with_the_lower_of_H⁻_and_a_hydroxyl_beside_two_trapped_electrons_eV": {"r²SCAN": 0.49, "HSE06": 0.25, "DD-PBE0": -0.1, "HISS": -0.08, "HSE06, relaxed": 0.21}, "methods_agree_on_that_one's_sign": false, "diffusivity": {"100 °C": {"log10_of_D_in_cm²/s": {"r²SCAN": -15.4, "HSE06": -15.4, "DD-PBE0": -15.5, "HISS": -16.0, "HSE06, relaxed": -15.1}, "range_in_decades": 0.9, "log10_of_D_at_the_edge": {"r²SCAN": -15.4, "HSE06": -15.4, "DD-PBE0": -17.5, "HISS": -17.6, "HSE06, relaxed": -15.1}, "proton's_over_deuteron's_in_r²SCAN": 1.6}, "200 °C": {"log10_of_D_in_cm²/s": {"r²SCAN": -12.6, "HSE06": -12.5, "DD-PBE0": -12.5, "HISS": -12.9, "HSE06, relaxed": -12.3}, "range_in_decades": 0.6, "log10_of_D_at_the_edge": {"r²SCAN": -12.6, "HSE06": -12.5, "DD-PBE0": -13.9, "HISS": -13.9, "HSE06, relaxed": -12.3}, "proton's_over_deuteron's_in_r²SCAN": 1.5}, "300 °C": {"log10_of_D_in_cm²/s": {"r²SCAN": -10.8, "HSE06": -10.6, "DD-PBE0": -10.6, "HISS": -10.9, "HSE06, relaxed": -10.4}, "range_in_decades": 0.5, "log10_of_D_at_the_edge": {"r²SCAN": -10.8, "HSE06": -10.6, "HSE06, relaxed": -10.4}, "proton's_over_deuteron's_in_r²SCAN": 1.5}, "400 °C": {"log10_of_D_in_cm²/s": {"r²SCAN": -9.5, "HSE06": -9.3, "DD-PBE0": -9.3, "HISS": -9.5, "HSE06, relaxed": -9.1}, "range_in_decades": 0.4, "log10_of_D_at_the_edge": {"r²SCAN": -9.5, "HSE06": -9.3, "DD-PBE0": -9.8, "HISS": -9.9, "HSE06, relaxed": -9.1}, "proton's_over_deuteron's_in_r²SCAN": 1.5}}, "Arrhenius_fit_of_D": {"activation_energy_eV": {"r²SCAN": 0.99, "HSE06": 1.02, "DD-PBE0": 1.02, "HISS": 1.09, "HSE06, relaxed": 1.0}, "log10_of_D0_in_cm²/s": {"r²SCAN": -2.1, "HSE06": -1.7, "DD-PBE0": -1.7, "HISS": -1.3, "HSE06, relaxed": -1.6}}, "notes": ["The defect was undone at 23 minima of charge +1, and the film gained under 0.05 eV at each."], "run_times": ["rough r²SCAN relaxations of a search, in our DFT code, 29 runs (165 atoms): 43 to 245 s each on 4 vCPUs (AMD EPYC, AMD EPYC 9755, Intel Xeon).", "rough r²SCAN searches for saddles, from guesses or nudged elastic bands, with their descents, in our DFT code, 359 runs (166 atoms): 92 to 4,825 s each on 4 vCPUs (AMD EPYC, AMD EPYC 9755, Intel Xeon).", "r²SCAN relaxation and single point, in our DFT code, 9 runs (166 atoms): 298 to 847 s each on 8 vCPUs (AMD EPYC, Intel Xeon).", "single points in HSE06, DD-PBE0, HISS, with the search for lower states, in our DFT code, 17 runs (166 atoms): 43 to 64 s each on one H100.", "HSE06 relaxation and single point, in our DFT code, 9 runs (166 atoms): 24 to 36 s each on one H100.", "the whole cell's rough r²SCAN force constants, by finite differences, in our DFT code, 17 runs (166 atoms): 122 to 243 s each on one H100.", "r²SCAN saddle search and single point, in our DFT code, 8 runs (166 atoms): 316 to 557 s each on 8 vCPUs (AMD EPYC, Intel Xeon).", "HSE06 saddle search and single point, in our DFT code, 8 runs (166 atoms): 37 to 42 s each on one H100.", "the molecule H₂ in each method, in our DFT code (2 atoms): 44 s on one H200."]}